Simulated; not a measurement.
{"formula": "CdSe", "space_group": "P6_3mc", "property": "surface energy and band edges", "of": {"face": "(1 0 -1 1)", "terminations": ["Se, with Cd at 0.83 Å and Cd at 1.13 Å beneath it as cut", "Cd, with Se at 0.83 Å and Se at 1.13 Å beneath it as cut"]}, "method": {"name": "r²SCAN+rVV10 on a slab, with HSE06 for the band edges that are marked so", "program": "dft", "known_error": "We haven't tested such a face's values against measurement."}, "notes": ["The surface stress is rough: in our test on one face of a metal, it went from 0.8 to 1.9 N/m with the mesh and the thickness.", "The cut breaks 8.0 Cd–Se (2.64 Å) bonds per nm², for the two new faces together.", "The slab's two sides differ, so its energy and stress are their means, and any pair of numbers is in the order of the terminations.", "The slab is bare and stoichiometric. A learned potential (PET-OMat) chose its cut and starting positions, from which r²SCAN+rVV10 relaxed it, with its middle held. A reconstruction may have been missed.", "The remaining notes are on the crystal's structure and ground state.", "A crystal with this formula and space group has been made, but this one began from another, predicted structure, and needn't have the same arrangement of atoms."], "caution": "Some of these results are doubtful; see the notes after them.", "structure": {"cell": {"a": 4.316, "c": 14.081}, "sites": [["Cd", "2a", 0, 0, 0], ["Cd", "2b", "1/3", "2/3", 0.2501], ["Se", "2a", 0, 0, 0.1877], ["Se", "2b", "1/3", "2/3", 0.4379]], "relaxed_in": "r²SCAN+rVV10", "starting_structure": "a calculated one from the Open Quantum Materials Database", "slab": {"atoms": 40, "thickness_A": 18.1, "surface_cell": {"a": 4.32, "b": 14.73, "gamma": 81.6}}}, "values": {"mean_surface_energy_J_per_m2": 0.63, "ionisation_energy_eV": null, "electron_affinity_eV": null, "mean_tensile_surface_stress_averaged_over_directions_N_per_m": 0.2, "outer_atoms_move_out_from_slab_middle_A": [{"Se": 0.14}, {"Cd": -1.17}]}, "ground_state": {"method": "r²SCAN+rVV10", "program": "dft", "energy_above_hull_meV_per_atom": 0, "magnetic_order": "none"}, "notes_on_the_results": {"notes": ["Once relaxed, the slab seems to have an electric field inside, which tilts its levels from one face to the other. So its levels are unreliable, and aren't given as values.", "Relaxing forms new Cd–Se bonds of 2.59 Å in place of severed ones.", "It moves Cd atoms by up to 2.0 Å, so the values are of a face that has rearranged, and may no longer end as it was cut.", "The slab has next to no gap, because its faces have states of their own or charge passes between them. Moments or a larger reconstruction could open a gap and lower the energy.", "The remaining notes are on the crystal's structure and ground state.", "At its size, the gap in r²SCAN+rVV10 is typically 20 to 40% too narrow, by our tests, and can be under half the real one."]}, "run_times": {"this_property": ["The learned potential PET-OMat, first guess at the structure, which DFT may not use (8 atoms): 6 s on 4 vCPUs (AMD EPYC).", "The learned potential PET-OMat, screening and relaxations of candidate slabs, 3 runs (at most 128 atoms): from 45 s (1 face) to 3.6 min (14 faces) on 16 vCPUs, summing to 5.4 min.", "r²SCAN+rVV10 relaxation in a fixed cell, 9 runs (cell with vacuum): from 36 s (24 atoms, 8 k-points, 5 steps) to 1.9 min (40 atoms, 27 k-points, 2 steps) on 16 vCPUs (AMD EPYC), summing to 11 min.", "r²SCAN+rVV10 single point, 13 runs: from 27 s (24 atoms, 10 k-points, cell with vacuum) to 7.6 min (80 atoms, 28 k-points, cell with vacuum) on 16 vCPUs (AMD EPYC), summing to 24 min.", "r²SCAN+rVV10 single point, 9 runs: from 20 s (8 atoms, 72 k-points) to 94 s (24 atoms, 10 k-points, cell with vacuum) on 4 vCPUs (AMD EPYC), summing to 6.6 min.", "r²SCAN+rVV10 single point with band energies, 4 runs (cell with vacuum): from 1.7 min (40 atoms, 10 k-points, bands at 21 k-points) to 5.4 min (40 atoms, 52 k-points, bands at 24 k-points) on 16 vCPUs (AMD EPYC), summing to 12 min.", "r²SCAN+rVV10 single point with band energies, 2 runs (8 atoms, bands at 1 k-point): 12 s (98 k-points) and 13 s (50 k-points) on 4 vCPUs (AMD EPYC).", "HSE06 single point (8 atoms, 98 k-points): 25 s on 16 vCPUs (AMD EPYC).", "HSE06 single point, 4 runs (cell with vacuum): from 5.5 min (24 atoms, 3 k-points) to 29 min (24 atoms, 10 k-points) on 16 vCPUs (AMD EPYC), summing to 58 min.", "Together these used 30 vCPU-hours.", "These runs were for 5 cuts of its faces together."]}}